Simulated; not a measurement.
{"formula": "ZnVO3", "space_group": "P-1", "property": "effective masses", "method": {"name": "r²SCAN+U without spin–orbit coupling or phonons, as the bare bands' conductivity masses, averaged over each edge's carriers at 300 K", "program": "The DFT code and BoltzTraP2 26.3.1"}, "notes": ["A carrier's mass is the harmonic mean over directions.", "The distance to the next band is the least at one k-point, among the states within 0.1 eV of the edge.", "A density-of-states mass is that of one band with both spins which would hold as many carriers.", "The moments are held in their order, which a real crystal may have lost at 300 K. Another order, even of nearly the same energy, can halve or double a heavy mass.", "These masses can depend strongly on the U, and with the same U two codes differed by a quarter in one of our tests. Real carriers in such a crystal may hop as small polarons, which are left out.", "Coordinates of k are in the reciprocal axes of the conventional cell.", "The remaining notes are on the crystal's structure and ground state.", "r²SCAN+U can choose the wrong magnetic order, or give one to a crystal that really has none.", "A U can give moments to a compound with one d electron that really has none, as it does the metal SrVO₃, and VO₂, whose ions really pair.", "With a U, an order of the d orbitals can distort a crystal far more than it really does."], "caution": "Some of these results are doubtful; see the notes after them.", "structure": {"cell": {"a": 4.925, "b": 5.081, "c": 5.422, "alpha": 96.04, "beta": 113.23, "gamma": 117.38}, "sites": [["Zn", "2i", 0.2326, 0.1368, 0.3906], ["V", "2i", 0.3058, 0.6642, 0.9563], ["O", "2i", 0.1335, 0.4384, 0.2168], ["O", "2i", 0.242, 0.2747, 0.754], ["O", "2i", 0.4864, 0.0783, 0.2212]], "relaxed_in": "r²SCAN+U (U = 1 eV on V)", "starting_structure": "a calculated one from the Open Quantum Materials Database"}, "values": {"electron_mass_mₑ": 3.1, "electron_masses_by_direction_mₑ": {"at 12° from [1−1−1]": 1.7, "at 16° from [111]": 3.4, "at 13° from [01−1]": 12}, "electron_density_of_states_mass_mₑ": 3.4, "effective_density_of_conduction_states_at_300_K_per_cm3": 1.6e+20, "conduction_bottom_at": "zone-boundary point k = (0.5, −0.5, 0)", "distance_to_the_next_conduction_band_of_its_spin_eV": 0.2, "distance_to_the_conduction_bottom_of_the_other_spin_eV": 0.71, "hole_mass_mₑ": 7.3, "hole_masses_by_direction_mₑ": {"at 11° from [10−1]": 4.5, "at 22° from b": 7.5, "at 25° from the normal to the bc plane": 17}, "hole_density_of_states_mass_mₑ": 9.3, "effective_density_of_valence_states_at_300_K_per_cm3": 7.1e+20, "valence_top_at": "near k = (0, 0.37, −0.57)", "distance_to_the_next_valence_band_of_its_spin_eV": 0.06, "distance_to_the_valence_top_of_the_other_spin_eV": 1.44}, "ground_state": {"method": "r²SCAN+U", "program": "dft", "energy_above_hull_meV_per_atom": 16, "magnetic_order": "ferromagnetic", "kind_of_order_is_decided_in_this_method": false}, "notes_on_the_results": {"notes": ["HSE06 puts the valence top near k = (−0.4, 0.52, 0.34), so the holes' masses may differ from these.", "The gap of these bands, 1.18 eV, is well under HSE06's, 2.74, but HSE06 can overstate the gaps of such compounds, so either may be the nearer.", "The remaining notes are on the crystal's structure and ground state.", "The crystal's relaxation began in space group R-3 with 10 atoms in the primitive cell, and didn't keep that symmetry.", "Another structure of this formula, one built by analogy with a form of MgVO₃, in space group Cmcm, lies 11 meV per atom below the crystal.", "The magnetic order is undecided, since the lowest states are too close to rank with confidence."], "on_the_method": {"known_error": "We have no test on magnets or on bands as narrow as its electrons' and holes', whose masses depend strongly on the functional and the U, and whose real carriers often hop as small polarons."}}, "run_times": {"this_property": ["r²SCAN+U single point with band energies, 6 runs (10 atoms, 384 k-points, spin-polarised): from 13 s (bands at 2 k-points) to 23 s (bands at 314 k-points) on 16 vCPUs (AMD EPYC), summing to 1.8 min.", "BoltzTraP2, band interpolation and Boltzmann transport (10 atoms, 5 bands, 765 irreducible k-points): 22 s on 4 vCPUs (Intel Xeon).", "Together these used 31 vCPU-minutes."]}}